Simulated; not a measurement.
{"formula": "Mg14ZnNiO16", "space_group": "Pmmm", "property": "band gap", "method": {"name": "HSE06, without phonons or spin–orbit coupling", "program": "dft", "known_error": "In our tests on 44 magnetic insulators of 3d metals, HSE06 missed the measured gap, mostly an edge of absorption, by 0.7 eV on average, and was usually too wide."}, "notes": ["Excitations within a partly filled d shell can absorb light far below this gap.", "The remaining notes are on the crystal's structure and ground state.", "r²SCAN+U can choose the wrong magnetic order, or give one to a crystal that really has none."], "values": {"band_gap_eV": 5.12, "gap_type": null, "least_direct_gap_eV": null, "sizes_of_the_largest_moments_within_atomic_spheres_μB": {"Ni": 1.69}}, "structure": {"cell": {"a": 4.207, "b": 8.412, "c": 8.417}, "sites": [["Mg", "1a", 0, 0, 0], ["Mg", "1c", 0, 0, 0.5], ["Mg", "2o", 0.5, 0.2503, 0], ["Mg", "2p", 0.5, 0.2512, 0.5], ["Mg", "2s", 0.5, 0, 0.2501], ["Mg", "2t", 0.5, 0.5, 0.2511], ["Mg", "4u", 0, 0.2508, 0.2505], ["Zn", "1e", 0, 0.5, 0], ["Ni", "1g", 0, 0.5, 0.5], ["O", "1b", 0.5, 0, 0], ["O", "1d", 0.5, 0, 0.5], ["O", "1f", 0.5, 0.5, 0], ["O", "1h", 0.5, 0.5, 0.5], ["O", "2m", 0, 0.2473, 0], ["O", "2n", 0, 0.2487, 0.5], ["O", "2q", 0, 0, 0.2503], ["O", "2r", 0, 0.5, 0.2519], ["O", "4v", 0.5, 0.2508, 0.25]], "relaxed_in": "r²SCAN+U (U = 2.4 eV on Ni)", "starting_structure": "a calculated one from the Materials Project"}, "ground_state": {"method": "r²SCAN+U", "program": "dft", "energy_above_hull_meV_per_atom": 6, "band_gap_eV": 3.88, "magnetic_order": "antiferromagnetic"}, "notes_on_the_results": {"notes": ["Whether the gap is direct is left open, since the calculated cell, of 64 atoms, is nearly 32 copies of a smaller one, whose bands it folds together."]}, "run_times": {"this_property": ["HSE06 single point with band energies (64 atoms, 6 k-points, bands at 4 k-points, spin-polarised): 59 s on 32 vCPUs (AMD EPYC)."]}}